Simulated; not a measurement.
{"formula": "Ca2GaIrO6", "space_group": "C2/m", "property": "dielectric response", "method": {"name": "PBEsol+U (U = 2.5 eV on Ir) perturbation theory, at 0 K, in its magnetic order and averaged over that order's domains", "program": "dft", "known_error": "In our tests of PBEsol on magnetic insulators, nearly all with a U, the electronic permittivity was typically 17% above the measured one (17 crystals, whose mean errors ran from 5 to 40%), and the static one typically 15% off, mostly too high, and at worst by about 43% (19, many measured at room temperature), but no tested crystal had a moment on a 4d or 5d metal."}, "notes": ["The indices and the reflectance, at normal incidence, hold well below the gap and above the vibrations, and the polarisability is by Clausius and Mossotti's relation. A single permittivity is a mean over directions, and the single index and the reflectance follow from the mean electronic permittivity. The principal indices are listed lowest first, and the birefringence is their spread.", "Tensors have x along a and y in the plane of a and b, and a Born tensor is that of the atom at its site's listed position, with a row for each direction of the field. An element's sites are numbered in the structure's order.", "The listed frequencies are harmonic, at Γ and transverse, with each degenerate set given once. Stability away from Γ wasn't calculated.", "The remaining notes are on the crystal's structure and ground state.", "The ground state's two gaps alone don't show whether spin–orbit coupling has inverted the bands.", "With spin–orbit coupling a gap in r²SCAN is usually too narrow, unless the bands are inverted, so it needn't be nearer the real one than the gap without.", "The magnetic orders were compared without spin–orbit coupling, which is strong on Ir, and can change which is lowest.", "r²SCAN can choose the wrong magnetic order, or give one to a crystal that really has none."], "caution": "Some of these results are doubtful; see the notes after them.", "structure": {"cell": {"a": 9.365, "b": 5.405, "c": 5.454, "beta": 125.33}, "sites": [["Ca", "4i", 0.2504, 0, 0.7369], ["Ga", "2a", 0, 0, 0], ["Ir", "2d", 0, 0.5, 0.5], ["O", "4i", 0.2487, 0, 0.1538], ["O", "8j", 0.0527, 0.2487, 0.3057]], "relaxed_in": "r²SCAN", "starting_structure": "a calculated one, made by putting other elements into a structure from the Materials Project or the Crystallography Open Database and relaxing it with the learned potential PET-OMat"}, "values": {"static_permittivity": 28.8, "electronic_permittivity": 12.0, "ionic_permittivity": 16.9, "refractive_index": 3.46, "principal_refractive_indices": [3.073, 3.55, 3.722], "birefringence": 0.649, "reflectance_below_the_gap": 0.304, "electronic_polarisability_Å3_per_formula_unit": 21.0, "static_permittivity_tensor": [[24.6, 0, 1.3], [0, 38.5, 0], [1.3, 0, 23.5]], "electronic_permittivity_tensor": [[10.1, 0, 1.5], [0, 12.6, 0], [1.5, 0, 13.2]], "born_charges_e": [{"site": "Ca", "mean": 2.48, "tensor": [[2.53, 0, -0.02], [0, 2.42, 0], [-0.27, 0, 2.49]]}, {"site": "Ga", "mean": 4.64, "tensor": [[4.62, 0, -1.02], [0, 4.62, 0], [0.98, 0, 4.69]]}, {"site": "Ir", "mean": 5.21, "tensor": [[5.66, 0, -0.01], [0, 5.29, 0], [-0.32, 0, 4.68]]}, {"site": "O1", "mean": -2.35, "tensor": [[-2.63, 0, -0.89], [0, -1.61, 0], [-1.32, 0, -2.81]]}, {"site": "O2", "mean": -2.53, "tensor": [[-2.52, 0.6, 0.71], [1.07, -2.88, -0.77], [0.63, -0.61, -2.18]]}], "infrared_active_frequencies_cm-1": [116, 191, 216, 231, 231, 249, 252, 311, 332, 347, 363, 447, 589, 601, 652], "permittivity_that_each_adds": [5.54, 0.59, 0.17, 1.19, 2.27, 1.31, 0.08, 0.84, 1.14, 0.22, 1.22, 0.49, 0.62, 0.75, 0.43], "other_optical_frequencies_cm-1": [113, 125, 209, 219, 233, 322, 373, 393, 440, 509, 584, 757], "highest_polar_longitudinal_frequency_cm-1": 710}, "ground_state": {"method": "r²SCAN", "program": "dft", "energy_above_hull_meV_per_atom": 51, "magnetic_order": "antiferromagnetic"}, "notes_on_the_results": {"notes": ["In r²SCAN the gap is under 0.3 eV, so the crystal was relaxed again in PBEsol+U, with a U of 2.5 eV on Ir. These results are for that crystal, and the structure that is given is the one from which it began. The new cell is 0.5% smaller, and its gap on the k-mesh is 0.28 eV.", "The k-mesh may be coarse for the vibrations. It wasn't refined further, since a small error in their forces would change the static permittivity by under 4%.", "The least direct gap is only 0.35 eV in PBEsol+U, whose gaps are usually too narrow, so the electronic permittivity and the figures that grow with it may be too large. In our tests r²SCAN's ε∞ was 7% above measurement in GaAs, but 29% in Cu₂O, whose band edge has d states.", "Of the 16.9 that the ions add to the mean permittivity, 5.54 comes from the vibration at 116 cm⁻¹ (kinetic energy 56% Ca and 37% O) and 2.27 from that at 231 cm⁻¹ (69% Ga and 18% O). The polar vibrations' mean frequency, weighted by what each adds and taken over inverse squares, is 175 cm⁻¹.", "The lowest optical vibration's kinetic energy is 55% O and 45% Ca, and the highest one's 100% O.", "Spin–orbit coupling more than halves the gap in r²SCAN, so these values, which leave it out, may be far off.", "With so narrow a gap the electronic permittivity can be far off.", "The structure's symmetry forbids piezoelectricity.", "A separate calculation in HSE06, on the structure that is given, gave a mean electronic permittivity of 5.65. HSE06 was usually the nearer to measurement in our tests on magnets, so this record's electronic permittivity and indices may be too high by more than its known error says. But with so narrow a gap HSE06's can be far off too.", "The remaining notes are on the crystal's structure and ground state.", "In its magnetic order, a distortion strains the crystal by up to 0.6% and shifts atoms by up to 0.03 Å, which is averaged out in the structure that is given.", "Without a U, the gap in r²SCAN of a compound with moments on an open d shell can be several times too narrow.", "By the formula's charges, its Ir has four 5d electrons, and in an octahedron spin–orbit coupling usually leaves such an ion with no moment (J = 0). So the real crystal may well have no moments on Ir, and no order of them. In our tests K₂OsBr₆ and Ba₂YIrO₆ kept their moments even with the coupling, though both are really non-magnetic (Warzanowski et al., doi:10.1103/PhysRevB.108.125120, 2023; and Hammerath et al., arXiv:1707.06027, 2017)."]}, "run_times": {"this_property": ["PBEsol+U single point, 12 runs (20 atoms, spin-polarised): from 10 s (24 k-points, light settings) to 23 s (36 k-points) on 4 vCPUs (AMD EPYC), summing to 2.9 min.", "PBEsol+U single point, 2 runs (20 atoms, 192 k-points, spin-polarised): 16 to 21 s each on 16 vCPUs (AMD EPYC).", "PBEsol+U search for the lowest filling of the orbitals, 2 runs (20 atoms, 12 k-points, spin-polarised, light settings): 6 to 66 s each on 4 vCPUs (AMD EPYC).", "PBEsol+U relaxation (20 atoms, 90 k-points, spin-polarised, 7 steps): 25 s on 16 vCPUs (AMD EPYC).", "PBEsol+U single point with band energies, 3 runs (20 atoms, 192 k-points, spin-polarised): from 21 s (bands at 52 k-points) to 43 s (bands at 296 k-points) on 16 vCPUs (AMD EPYC), summing to 87 s.", "PBEsol+U DFPT Γ-point phonons, permittivity and Born charges with their ground state (20 atoms, 192 k-points, further k-points of its own for the field's response, spin-polarised): 6.9 min on 16 vCPUs (AMD EPYC).", "Together these used 2.8 vCPU-hours."]}}